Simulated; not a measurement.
{"material": "amorphous Ta₈₄Al₁₆ oxide", "family": "optical oxide films and glasses", "design": {"base": "Ta", "second": "Al", "second_percent": 16, "third": null, "third_percent": 0, "fourth": null, "fourth_percent": 0}, "nominal_atomic_percent": {"Al": 4.79, "O": 70.06, "Ta": 25.15}, "method": "One cell of this glass, which learned potentials quenched from the melt and DFT then relaxed. One cell's values scatter about the glass's. Springs kept the hot anions from pairing. So fast a quench leaves more disorder than a real glass has, and the composition may really crystallise or unmix. VASP then calculated the cells in r²SCAN+rVV10 at one k-point, without spin. A cell counts as relaxed if no force is over 0.15 eV/Å. A learned potential proposes how the ions follow a strain or a field, and directions in which it slides are pinned. That can leave one cell's modulus a fifth too high. The moduli are Voigt's averages, an upper bound. Neighbours are counted within 1.32 times the cation's usual distance to its three nearest anions, and their means are over the cations. The mean bond length averages each kind of bond's median. The formation energy is from the elements' crystals and molecules, whose runs had their own cutoff and k-meshes, with no correction. The electrons' responses are plain r²SCAN's. The spectrum is of independent electrons on a finer mesh, with the empty bands raised by HSE06's shift. Tauc's line is fitted where α is 30,000 to 200,000 per cm, and no gap is given where it ends well below the cells' lowest transitions. The index is at 633 nm, from ε∞ in a finite field, with that spectrum's dispersion.", "check_against_measurements": {"summary": "Against measurements on dense films and bulk glasses of oxides and oxynitrides, this method's mean error, and its root-mean-square error in a change, were: density 1% low and 5% (45 cases); Young's modulus 18% low and 21% (29 cases); index 1% high and 3% (34 cases); dielectric constant κ 3% low and 37% (76 cases); Tauc gap 13% low and 23% (31 cases, and 1 with no value). Over amorphous materials of all sorts, they were 1% high and 2% for 50 bond lengths, and 1% high and 13% for 53 coordination numbers. No formation energy or thermal conductivity was compared.", "properties": {"density": {"bar": "met", "least_change_taken_as_resolved": "12%"}, "Young's modulus": {"bar": "missed, with an error in a change of 21% (23% among films), against a bar of 11% and 64% for predicting no change", "least_change_taken_as_resolved": "26%"}, "refractive index": {"bar": "missed, with an error in a change of 4.1% among films, against a bar of 3.5% and 19% for predicting no change", "least_change_taken_as_resolved": "7%"}, "dielectric constant κ": {"bar": "missed, with an error in a change of 37% (45% among films), against a bar of 15% and 90% for predicting no change", "least_change_taken_as_resolved": "57%"}, "Tauc gap": {"bar": "missed, with an error in a change of 23%, against a bar of 9% and 39% for predicting no change", "least_change_taken_as_resolved": "26%"}, "mean bond length": {"bar": "missed, with an error in a change of 2.7% among films, against a bar of 2% and 22% for predicting no change", "least_change_taken_as_resolved": "4%"}, "mean coordination number": {"bar": "missed, with an error in a change of 13% (15% among films), against a bar of 10% and 69% for predicting no change", "least_change_taken_as_resolved": "17%"}}}, "atoms_in_the_cell": {"Al": 4, "O": 71, "Ta": 26}, "density_g_per_cm3": 6.965, "youngs_modulus_gpa": 83.297, "mean_coordination": 5.3, "mean_bond_length_angstrom": 1.931, "formation_energy_ev_per_atom": -3.05, "static_dielectric_constant": 14.679, "refractive_index": 2.024, "tauc_gap_ev": 4.746, "bulk_modulus_gpa": 66.331, "shear_modulus_gpa": 32.268, "electronic_dielectric_constant": 3.941, "hse06_gap_between_levels_at_gamma_ev": 4.629, "failures": [], "structure_from_the_learned_potential": {"cubic_cell_side_angstrom": 11.292, "positions_angstrom": {"Al": [[10.856, 8.795, 4.508], [5.093, 10.654, 5.023], [11.124, 2.718, 10.152], [2.167, 10.488, 3.665]], "O": [[4.82, 6.356, 10.37], [1.535, 1.976, 9.53], [9.592, 3.1, 11.23], [4.936, 6.489, 3.98], [0.607, 4.098, 11.072], [2.506, 10.969, 11.072], [6.294, 1.898, 1.951], [3.73, 9.481, 7.689], [0.809, 8.257, 7.572], [0.018, 2.732, 1.837], [2.01, 9.309, 2.334], [3.355, 10.34, 5.077], [6.431, 3.845, 11.291], [4.918, 4.423, 2.371], [0.854, 3.308, 4.511], [1.397, 10.926, 7.132], [3.145, 5.101, 7.878], [10.669, 3.783, 8.808], [7.425, 6.903, 9.674], [3.163, 5.048, 0.467], [5.809, 9.108, 4.72], [10.007, 9.154, 5.992], [7.682, 5.737, 4.341], [10.401, 4.801, 3.179], [5.021, 0.311, 10.281], [3.417, 0.117, 2.621], [8.494, 4.11, 1.979], [6.117, 6.525, 1.174], [5.539, 0.751, 4.007], [7.735, 0.428, 5.314], [3.004, 2.515, 6.906], [7.682, 8.033, 3.121], [7.159, 2.99, 4.224], [9.87, 4.351, 5.496], [3.767, 2.122, 0.79], [7.677, 1.408, 10.528], [3.518, 2.853, 3.702], [10.016, 9.638, 3.229], [1.219, 6.184, 9.369], [6.685, 7.066, 6.383], [0.939, 0.473, 3.684], [10.409, 1.079, 9.896], [2.064, 7.791, 11.249], [9.384, 10.131, 8.543], [8.684, 1.454, 1.909], [10.321, 8.005, 9.733], [11.102, 7.04, 4.456], [2.218, 5.468, 4.082], [4.171, 2.933, 9.387], [5.487, 11.13, 6.693], [8.773, 1.893, 7.499], [4.594, 8.883, 0.692], [5.816, 5.042, 8.154], [1.199, 9.361, 4.813], [7.536, 8.489, 0.315], [2.784, 7.419, 6.364], [7.059, 11.232, 8.542], [3.404, 0.516, 8.514], [9.073, 7.143, 7.576], [9.494, 5.601, 11.225], [9.084, 10.44, 0.278], [5.594, 9.038, 9.425], [0.145, 2.169, 6.894], [8.367, 4.577, 7.594], [5.966, 2.455, 7.153], [0.613, 5.34, 6.564], [9.476, 2.051, 4.145], [4.599, 4.363, 5.715], [7.453, 10.676, 2.692], [0.457, 5.941, 1.384], [9.834, 7.962, 1.208]], "Ta": [[8.918, 0.036, 9.986], [5.03, 10.631, 8.567], [6.48, 7.4, 4.488], [8.544, 4.199, 3.959], [9.908, 3.369, 7.225], [3.465, 1.382, 10.356], [10.449, 4.45, 1.204], [5.153, 5.069, 0.589], [7.384, 6.115, 7.873], [7.548, 1.119, 3.458], [10.171, 8.615, 7.752], [2.286, 9.319, 6.473], [8.634, 9.295, 2.057], [3.979, 4.773, 4.05], [9.095, 7.372, 10.911], [7.144, 1.044, 6.975], [2.768, 9.35, 0.688], [5.835, 7.843, 10.913], [0.366, 5.291, 4.619], [4.522, 3.733, 7.651], [11.277, 2.026, 3.552], [1.723, 1.433, 7.659], [7.825, 2.595, 0.663], [4.395, 1.67, 2.583], [1.808, 6.326, 7.58], [1.605, 5.844, 11.205]]}}, "structure_relaxed_by_dft": {"cubic_cell_side_angstrom": 11.235, "positions_angstrom": {"Al": [[10.773, 8.772, 4.437], [5.061, 10.602, 5.011], [11.129, 2.763, 10.11], [2.154, 10.434, 3.662]], "O": [[4.703, 6.298, 10.386], [1.566, 2.031, 9.462], [9.589, 3.1, 11.168], [4.874, 6.443, 3.866], [0.647, 4.166, 11.029], [2.438, 11.002, 11.054], [6.281, 1.855, 1.901], [3.719, 9.425, 7.635], [0.782, 8.209, 7.501], [0.077, 2.745, 1.814], [1.914, 9.23, 2.388], [3.321, 10.323, 5.056], [6.416, 3.798, 11.19], [5.01, 4.262, 2.397], [0.836, 3.308, 4.542], [1.348, 10.838, 7.147], [3.052, 4.943, 7.744], [10.647, 3.829, 8.767], [7.323, 6.865, 9.639], [3.132, 5.11, 0.76], [5.734, 9.057, 4.654], [9.882, 9.084, 5.902], [7.589, 5.681, 4.304], [10.348, 4.752, 3.174], [5.0, 0.287, 10.265], [3.434, 0.01, 2.465], [8.452, 4.074, 1.956], [6.135, 6.424, 1.182], [5.494, 0.745, 3.988], [7.732, 0.38, 5.272], [3.043, 2.409, 6.8], [7.69, 7.998, 3.138], [7.101, 2.929, 4.192], [9.78, 4.339, 5.476], [3.765, 2.172, 0.775], [7.681, 1.434, 10.408], [3.427, 2.782, 3.636], [9.981, 9.675, 3.17], [1.355, 6.242, 9.391], [6.588, 7.029, 6.336], [0.995, 0.514, 3.677], [10.438, 1.105, 9.863], [2.135, 7.865, 0.056], [9.39, 10.142, 8.414], [8.672, 1.405, 1.868], [10.238, 7.971, 9.641], [11.025, 7.025, 4.382], [2.19, 5.433, 4.065], [4.184, 2.91, 9.318], [5.485, 11.059, 6.665], [8.772, 1.848, 7.528], [4.612, 8.861, 0.797], [5.715, 5.035, 8.087], [1.157, 9.338, 4.81], [7.462, 8.459, 0.341], [2.776, 7.359, 6.346], [7.039, 11.122, 8.519], [3.391, 0.491, 8.485], [8.98, 7.098, 7.518], [9.404, 5.579, 11.176], [9.05, 10.381, 0.22], [5.52, 8.951, 9.412], [0.151, 2.173, 6.868], [8.282, 4.532, 7.586], [5.996, 2.424, 7.094], [0.524, 5.344, 6.572], [9.422, 2.042, 4.103], [4.604, 4.295, 5.627], [7.338, 10.599, 2.632], [0.411, 6.009, 1.407], [9.775, 7.933, 1.182]], "Ta": [[8.931, 0.073, 9.887], [5.014, 10.555, 8.541], [6.414, 7.347, 4.436], [8.485, 4.151, 3.936], [9.859, 3.373, 7.21], [3.442, 1.373, 10.313], [10.416, 4.466, 1.195], [5.132, 4.985, 0.62], [7.305, 6.086, 7.833], [7.534, 1.086, 3.421], [10.101, 8.574, 7.667], [2.256, 9.258, 6.444], [8.582, 9.265, 2.025], [3.954, 4.706, 3.986], [9.009, 7.344, 10.833], [7.157, 0.993, 6.943], [2.804, 9.443, 0.815], [5.755, 7.785, 10.917], [0.354, 5.286, 4.625], [4.512, 3.653, 7.571], [0.005, 2.042, 3.527], [1.725, 1.407, 7.609], [7.81, 2.585, 0.633], [4.391, 1.635, 2.541], [1.806, 6.272, 7.565], [1.658, 5.94, 0.02]]}}, "run_times": ["melt and quench on the learned potential PET-MAD-S 1.6 (with VASP's single points, to correct its pressure), 5 runs (100 to 101 atoms): 7,829 to 11,068 s each on 4 vCPUs (AMD EPYC).", "r²SCAN+rVV10 relaxation in VASP, 6 runs (100 to 101 atoms): 412 to 1,042 s each on 16 vCPUs (AMD EPYC, Intel Xeon).", "r²SCAN response to a field in VASP, 4 runs (100 to 101 atoms): 1,281 to 2,159 s each on 16 vCPUs (AMD EPYC, Intel Xeon).", "r²SCAN+rVV10 force constants in VASP, 4 runs (100 to 101 atoms): 504 to 894 s each on 16 vCPUs (AMD EPYC, Intel Xeon).", "r²SCAN+rVV10 elastic constants in VASP, 6 runs (100 to 101 atoms): 626 to 2,433 s each on 16 vCPUs (AMD EPYC, Intel Xeon).", "HSE06 levels in VASP, 4 runs (100 to 101 atoms): 233 to 467 s each on 16 vCPUs (AMD EPYC).", "r²SCAN optical spectrum in VASP, 4 runs (100 to 101 atoms): 417 to 936 s each on 16 vCPUs (AMD EPYC).", "melt and quench on the learned potential PET-MAD-S 1.6 (100 atoms): 6,715 s on 4 vCPUs (AMD EPYC).", "r²SCAN response to a field in VASP (again, by damped steps, as the Born charges had missed their sum rule) (100 atoms): 4,142 s on 16 vCPUs (AMD EPYC)."]}